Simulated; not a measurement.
{"formula": "Y2CrO6", "space_group": "I-42m", "property": "Bader charges", "method": {"name": "r²SCAN, with Bader's analysis of the density", "program": "our DFT code", "known_error": "In our tests on over 100 crystals, our DFT code's and VASP's mean charges of an element differed by 0.01 e in the median, and by about 0.3 e at most, in perchlorates, where our DFT code's match a calculation with all the electrons."}, "notes": ["Sites are numbered by element in the order of the structure's list, and are given only where an element's atoms differ by 0.05 e or more.", "A Bader charge is not an oxidation state: in a salt it's usually smaller, and in an alloy it also counts how the atoms share the space.", "Our own script averages the atoms' charges, and gives any maximum of the density on a bond between two like atoms of a non-metal or metalloid to those atoms.", "The remaining notes are on the crystal's structure and ground state.", "In a chromate or an alkali metal's vanadate, the gap in r²SCAN can be too wide, as four were by 15 to 23% in our tests."], "caution": "The crystal's structure or ground state is in some doubt; see the notes after the results.", "values": {"mean_charges_e": {"Y": 2.27, "Cr": 2.21, "O": -1.12}, "charges_of_unlike_sites_e": {"O1": -1.43, "O2": -0.97}, "mean_basin_volumes_Å3": {"Y": 13.1, "Cr": 7.0, "O": 14.7}}, "structure": {"cell": {"a": 4.058, "c": 14.784}, "sites": [["Y", "4e", 0, 0, 0.3192], ["Cr", "2a", 0, 0, 0], ["O", "4d", 0, 0.5, 0.25], ["O", "8i", 0.2285, 0.2285, 0.0661]], "relaxed_in": "r²SCAN", "starting_structure": "a calculated one, made by putting other elements into a structure from the Materials Project or the Crystallography Open Database and relaxing it with the learned potential PET-OMat"}, "ground_state": {"method": "r²SCAN", "program": "our DFT code", "energy_above_hull_meV_per_atom": 8, "magnetic_order": "none"}, "notes_on_the_results": {"notes": ["The remaining notes are on the crystal's structure and ground state.", "The crystal lies 8 meV per atom above another structure of this formula, one built by analogy with a form of La₂CrO₆, in space group C2/c."]}, "run_times": {"this_property": ["Our DFT code, r²SCAN single point with Bader charges (9 atoms, 400 k-points): 14 s on 4 vCPUs (AMD EPYC)."]}}